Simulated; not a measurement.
{"series": "Exchange of F in NbF5 with a co-reactant, in the gas", "what_changes": "the co-reactant", "about": "These values are gathered from the members' own records, and the series may have further members that aren't given here. A pair of members is compared in the methods that have both. The methods disagree on it if two put it in opposite orders, each by more than any stated margin, and it's otherwise too close to tell if one is within that margin. Signs are counted likewise. A percentage is null where the mean size is within the margin. Agreement between methods doesn't show that they're right.", "quantities": [{"quantity": "the reaction's enthalpy at 298 K, in kJ/mol", "methods_and_checks": ["Single points, in Gaussian bases, on PBE0-D3(BJ) structures, with shared vibrational and spin–orbit terms. CCSD(T) is in a triple-zeta basis, with MP2's correction to quadruple zeta. A member may never have been made. The check that follows covers only the members that are marked as within it. On 30 measured exchange enthalpies (nearly all the mean, per ligand, of replacing all of a centre's halides, methyls or hydrides with HF or water), ωB97M-V is off by a mean of 5 kJ/mol (11%), and passes the marks that were set beforehand."], "members": [{"member": "H2, which leaves H on the centre and gives H–F", "ωB97M-V": 151.6, "PBE0-D3(BJ)": 146.6, "r²SCAN-D4": 168.7, "ωB97M(2)": 155.7, "CCSD(T)": 146.1}, {"member": "SiH4, which leaves H on the centre and gives SiH3–F", "ωB97M-V": 41.4, "PBE0-D3(BJ)": 46.5, "r²SCAN-D4": 54.5, "ωB97M(2)": 46.2, "CCSD(T)": 34.5}, {"member": "NH3, which leaves NH2 on the centre and gives H–F", "ωB97M-V": 55.0, "PBE0-D3(BJ)": 52.5, "r²SCAN-D4": 63.0, "ωB97M(2)": 54.3, "CCSD(T)": 45.4}, {"member": "H2O, which leaves OH on the centre and gives H–F", "ωB97M-V": 26.2, "PBE0-D3(BJ)": 24.8, "r²SCAN-D4": 29.6, "ωB97M(2)": 25.6, "CCSD(T)": 20.7}], "agreement": {"margin": 4.0, "all methods": {"on_each_member's_sign": {"agree": 4, "disagree": 0}, "on_each_pair's_order": {"agree": 6, "disagree": 0}}, "PBE0-D3(BJ) against ωB97M-V": {"on_each_member's_sign": {"agree": 4, "disagree": 0}, "on_each_pair's_order": {"agree": 6, "disagree": 0}, "mean_difference": -0.95, "mean_absolute_difference_as_percent_of_the_mean_size": 5.1, "mean_absolute_difference_in_changes_between_members_as_percent_of_their_mean_size": 8.1}, "r²SCAN-D4 against ωB97M-V": {"on_each_member's_sign": {"agree": 4, "disagree": 0}, "on_each_pair's_order": {"agree": 6, "disagree": 0}, "mean_difference": 10.4, "mean_absolute_difference_as_percent_of_the_mean_size": 15.2, "mean_absolute_difference_in_changes_between_members_as_percent_of_their_mean_size": 11.9}, "ωB97M(2) against ωB97M-V": {"on_each_member's_sign": {"agree": 4, "disagree": 0}, "on_each_pair's_order": {"agree": 6, "disagree": 0}, "mean_difference": 1.9, "mean_absolute_difference_as_percent_of_the_mean_size": 3.7, "mean_absolute_difference_in_changes_between_members_as_percent_of_their_mean_size": 5.4}, "CCSD(T) against ωB97M-V": {"on_each_member's_sign": {"agree": 4, "disagree": 0}, "on_each_pair's_order": {"agree": 6, "disagree": 0}, "mean_difference": -6.88, "mean_absolute_difference_as_percent_of_the_mean_size": 10.0, "mean_absolute_difference_in_changes_between_members_as_percent_of_their_mean_size": 3.5}}}, {"quantity": "the saddle point's enthalpy over the separate reactants at 298 K, in kJ/mol", "methods_and_checks": ["Single points, in Gaussian bases, on PBE0-D3(BJ) structures, with shared vibrational and spin–orbit terms. CCSD(T) is in a triple-zeta basis, with MP2's correction to quadruple zeta. A member may never have been made. The check that follows covers only the members that are marked as within it. A check on 9 measured activation energies (of β-hydride elimination from alkyls of B, Al and Ga, and of the decay of SiH4, Si2H6 and GeH4) missed its marks, as only 5 gave a saddle in PBE0. With ωB97M-V added for such saddles, 9 of the same cases give one, and ωB97M-V is off by a mean of 10 kJ/mol (6.3%), and most on Si2H6, whose saddle lies under its products. Its changes between like molecules are 83% off, and too few are clear for a verdict. Any complex of the two reactants isn't calculated here. Where a Lewis acid meets a base such as NH3 or H2O, the barrier from their complex can be higher by 100 kJ/mol or more."], "members": [{"member": "H2, which leaves H on the centre and gives H–F", "note": "In enthalpy the saddle lies below the separate products, so parting those takes more than this barrier.", "ωB97M-V": 150.1, "PBE0-D3(BJ)": 139.8, "r²SCAN-D4": 141.4, "ωB97M(2)": 152.7, "CCSD(T)": 152.0}, {"member": "SiH4, which leaves H on the centre and gives SiH3–F", "ωB97M-V": 73.7, "PBE0-D3(BJ)": 72.9, "r²SCAN-D4": 71.0, "ωB97M(2)": 76.5, "CCSD(T)": 72.6}, {"member": "H2O, which leaves OH on the centre and gives H–F", "note": "In enthalpy the saddle lies below the separate products, so parting those takes more than this barrier.", "ωB97M-V": 9.0, "PBE0-D3(BJ)": 9.1, "r²SCAN-D4": 0.6, "ωB97M(2)": 9.8, "CCSD(T)": 6.6}], "agreement": {"margin": 4.0, "all methods": {"on_each_member's_sign": {"agree": 2, "disagree": 0, "too_close_to_tell": 1}, "on_each_pair's_order": {"agree": 3, "disagree": 0}}, "PBE0-D3(BJ) against ωB97M-V": {"on_each_member's_sign": {"agree": 3, "disagree": 0}, "on_each_pair's_order": {"agree": 3, "disagree": 0}, "mean_difference": -3.67, "mean_absolute_difference_as_percent_of_the_mean_size": 4.8, "mean_absolute_difference_in_changes_between_members_as_percent_of_their_mean_size": 7.4}, "r²SCAN-D4 against ωB97M-V": {"on_each_member's_sign": {"agree": 2, "disagree": 0, "too_close_to_tell": 1}, "on_each_pair's_order": {"agree": 3, "disagree": 0}, "mean_difference": -6.6, "mean_absolute_difference_as_percent_of_the_mean_size": 8.5, "mean_absolute_difference_in_changes_between_members_as_percent_of_their_mean_size": 4.3}, "ωB97M(2) against ωB97M-V": {"on_each_member's_sign": {"agree": 3, "disagree": 0}, "on_each_pair's_order": {"agree": 3, "disagree": 0}, "mean_difference": 2.07, "mean_absolute_difference_as_percent_of_the_mean_size": 2.7, "mean_absolute_difference_in_changes_between_members_as_percent_of_their_mean_size": 1.4}, "CCSD(T) against ωB97M-V": {"on_each_member's_sign": {"agree": 3, "disagree": 0}, "on_each_pair's_order": {"agree": 3, "disagree": 0}, "mean_difference": -0.533, "mean_absolute_difference_as_percent_of_the_mean_size": 2.3, "mean_absolute_difference_in_changes_between_members_as_percent_of_their_mean_size": 3.0}}}]}